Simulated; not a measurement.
{"formula": "InCr5S8", "space_group": "P1", "property": "altermagnetism and spin splitting", "method": {"name": "r²SCAN", "program": "dft", "known_error": "Its classing of a given order agreed with a second analysis for all 137 antiferromagnets in our tests, so it is as sure as the calculated order and structure."}, "notes": ["These values belong to the calculated collinear order, which may well not be the real one, and another order would have others.", "The remaining notes are on the crystal's structure and ground state.", "r²SCAN can choose the wrong magnetic order, or give one to a crystal that really has none."], "caution": "The crystal's structure or ground state is in some doubt; see the notes after the results.", "values": {"is_altermagnet": false, "largest_spin_moment_within_a_sphere_μB": 2.63}, "structure": {"cell": {"a": 3.415, "b": 8.715, "c": 9.117, "alpha": 75.19, "beta": 79.32, "gamma": 89.78}, "sites": [["In", "1a", 0, 0, 0], ["Cr", "1a", 0.2699, 0.4996, 0.9998], ["Cr", "1a", 0.5504, 0.1656, 0.411], ["Cr", "1a", 0.5953, 0.5172, 0.3166], ["Cr", "1a", 0.9054, 0.482, 0.6835], ["Cr", "1a", 0.9489, 0.8335, 0.589], ["S", "1a", 0.0134, 0.3421, 0.4802], ["S", "1a", 0.086, 0.0107, 0.3397], ["S", "1a", 0.1656, 0.6711, 0.1706], ["S", "1a", 0.3355, 0.3279, 0.8293], ["S", "1a", 0.4127, 0.9886, 0.6603], ["S", "1a", 0.486, 0.657, 0.5198], ["S", "1a", 0.6924, 0.3446, 0.1524], ["S", "1a", 0.8405, 0.6546, 0.8474]], "relaxed_in": "r²SCAN", "starting_structure": "a calculated one from the Materials Project"}, "ground_state": {"method": "r²SCAN", "program": "dft", "energy_above_hull_meV_per_atom": 0, "magnetic_order": "antiferromagnetic"}, "notes_on_the_results": {"notes": ["In the calculated order, spins are opposed in all of the Cr4–Cr5 pairs at 2.96 Å and in all of the Cr2–Cr3 pairs at 2.96 Å. An element's sites are numbered as they come in the structure. The real crystal's pattern can be another.", "It isn't an altermagnet, since a translation takes one spin's atoms to the other's, which makes the two spins' bands the same at every k-point. None of the orders that were searched is one.", "The remaining notes are on the crystal's structure and ground state.", "The crystal's structure is within 0.1 Å of space group C2.", "The crystal's relaxation began in space group Cm with 14 atoms in the primitive cell, and didn't keep that symmetry.", "In rougher runs, whose k-points may differ, another magnetic order lies only 1.4 meV per Cr above the one that is given, and has a gap in r²SCAN that is about 0.4 eV narrower.", "Without a U, the gap in r²SCAN of a compound with moments on an open d shell can be several times too narrow."]}}